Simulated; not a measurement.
{"film": "amorphous In–Sn–Zn oxide (In:Sn:Zn = 4:1:1)", "atoms_in_a_cell": {"In": 40, "Sn": 10, "Zn": 10, "O": 90}, "method": "Plane-wave PAW calculations in our DFT code, on periodic amorphous cells of 52 to 72 metal atoms, which a learned potential quenched and r²SCAN relaxed. The other methods are single points there, and the nuclei are at rest. DD-PBE0 has 1/ε∞ of exact exchange, and HISS is a double range-separated hybrid. DD-RSH-CAM has Thomas and Fermi's range here, counting any filled outer d shells, which isn't fitted to ε(q) as the published method's is. In the gaps that share is 0.248 and that range 1.28 Å⁻¹, while for ε∞ DD-PBE0's share is 1.11 over r²SCAN's ε∞ of the cell. The structures are from the one k-point (¼, ¼, ¼), and the levels and masses from a 2×2×2 mesh that includes Γ. Permittivities are by perturbation theory, with the field on a shifted 2×2×2 mesh in r²SCAN, and at that one k-point in DD-PBE0, which lowered a hybrid's ε∞ by 1% in a cell of InGaZnO₄. The middle of the smooth cutoff is at 540 eV, or 510 in the hybrids and 570 in TASK, and the ageing's trials were at 330.", "film's_making": "The film is modelled by 6 cubic and periodic cells of 150 atoms, with no surface and no hydrogen of their own. They're fully oxidised (In at +3, Sn at +4, Zn at +2), so no cation dopes them, and they have no carriers. A learned potential cooled each from a melt, at 30 K/ps from 1,900 to 700 K, at no pressure. Its cations began mixed at random, and cells so small can't show whether they would separate. r²SCAN relaxed the cells to zero pressure, though a cube keeps a shear stress, mostly of 1 to 2 GPa, and aged them: it put a vacancy (neutral, and +2) or a proton at each O, or a hydride beside each metal atom, relaxed, undid that and relaxed again, and kept forms that were over 0.04 eV lower with no O–O or metal–metal bond. A wider search can still find lower ones. A sputtered or ALD film isn't made so, and its structure may differ.", "definitions": "The gap is from the highest filled level to the lowest empty one. The former is a localised tail state, so it isn't a Tauc gap. An edge's zero is the electrostatic potential within 0.5 Å of the O nuclei, less the free atom's, as a mean. It depends on the PAW datasets, so only changes between films in one method mean anything. Those aren't band offsets, since the zero moves with O's neighbours, as a core level does. The mass is the mean of three at the conduction band's minimum, with no carriers. The ions' part is harmonic and at fixed strain, and one soft mode can raise it greatly, so a film's is its cells' median. A metal atom is bonded to each O within 2.65 Å for In, 2.6 Å for Sn and 2.5 Å for Zn. The number of atoms that a state is spread over is the inverse of the sum of their shares' squares. Bragg strength is the mean of the three largest |⟨exp(ik·r)⟩|², and crystal-like atoms are counted by Steinhardt's q₆, each for the more ordered of the cations and the anions. A cell that passed 0.35 or 25% was dropped.", "known_errors": "The following tests are of the same methods in amorphous In–Ga–Zn oxides, and not in this film. In one cell of InGaZnO₄, Γ alone gave gaps within 0.05 eV (1.1%) of this mesh's in r²SCAN, TASK, HSE06, PBE0, DD-RSH-CAM and G₀W₀, and finer meshes raised r²SCAN's ε∞ by 0.4%. G₀W₀'s gap there, at Γ, was 21% wider from HSE06 than from r²SCAN. Before any ageing, eight cells of InGaZnO₄ that were three times as large had mean gaps at Γ 11 ± 4% narrower in r²SCAN and 7 ± 2% in HSE06 than eight of 168 atoms (with standard errors). So the gap isn't converged in size, probably since a larger cell holds a deeper tail state. In r²SCAN those cells were 1.3 ± 0.8% denser, and their mean bonds 0.1 to 0.2% longer. For ten cells drawn at random across the films, r²SCAN in VASP (at 600 eV, with its own PAW datasets) gave gaps at Γ 1.2 to 2.7% narrower than our DFT code's, and pressures of 0.8 to 1.1 GPa, which our DFT code's stiffnesses turn into 0.8 to 1.2% more volume. With harder datasets, at 750 eV and Γ alone, one of them had −0.6 GPa.", "lab_check": "Measured amorphous oxides with Sn, Si or Mg were compared with the nearest of our films, or with a mean of two. Films with W, Al, Hf or any other added cation weren't checked, nor were any masses, edges or permittivities. Four densities, of In–Si and In–Sn oxides, were 7.2% off in r²SCAN (root mean square), and their changes by 60% of the measured ones, which misses our bars of 5 and 50%. In–Si's three were 5 to 9% too high and In–Sn's 4% too low, but they were measured in different ways. With no bar set, ours were 16 and 21% denser than an ALD Sn–Zn oxide and SnO₂ from solution. The peaks of nine In–O, Sn–O and Zn–O bond lengths were 0.8% off (root mean square), within our bar of 2%. Against six measured gaps of oxides with Sn or Mg, HSE06's were 17 to 45% too narrow (31% on average), which misses our bar of 15%, r²SCAN's 63% and TASK's 36%, while DD-RSH-CAM's were on average 18% too wide. HISS's and DD-PBE0's were 12 and 15% off, either way (root mean squares). No method gave the changes from film to film better than guessing none, though the papers' ways of reading a gap differ by about as much as their films do. A measured gap is an extrapolated onset, which leaves out the tail states that set these.", "cell": 3, "structure_in_r²SCAN": {"cube's_side_Å": 12.4089, "positions_Å": ["In 5.422 8.352 0.808", "In 0.904 10.789 5.057", "In 11.378 2.607 3.064", "In 1.373 3.007 8.604", "In 6.481 10.197 10.705", "In 5.680 5.061 8.837", "In 1.397 7.536 4.842", "In 5.324 2.799 3.466", "In 2.945 5.660 11.124", "In 7.372 1.983 7.824", "In 7.420 8.198 4.192", "In 8.143 2.037 1.822", "In 10.131 5.762 3.834", "In 7.612 10.952 1.721", "In 1.491 4.724 3.260", "In 4.408 6.238 3.356", "In 12.038 5.533 9.527", "In 5.563 11.182 7.938", "In 7.495 8.473 7.458", "In 1.942 0.972 2.206", "In 7.231 5.230 2.219", "In 3.719 10.797 3.147", "In 9.434 10.412 5.274", "In 6.643 5.077 5.927", "In 8.956 11.662 8.477", "In 8.622 2.656 5.096", "In 0.879 10.835 0.826", "In 11.165 8.871 2.872", "In 12.293 4.642 6.175", "In 9.751 4.389 0.409", "In 5.030 0.229 0.791", "In 4.364 8.053 9.036", "In 7.779 6.835 10.671", "In 11.396 1.255 0.215", "In 3.336 3.567 1.069", "In 1.892 1.280 11.100", "In 6.601 11.896 4.693", "In 6.401 3.685 11.943", "In 10.208 2.440 9.426", "In 4.540 2.623 6.736", "Sn 11.247 7.394 12.092", "Sn 4.714 1.244 9.893", "Sn 0.989 8.823 10.578", "Sn 9.220 5.568 7.496", "Sn 2.130 0.072 7.521", "Sn 4.128 9.053 5.659", "Sn 2.232 7.949 1.224", "Sn 9.912 10.306 11.810", "Sn 11.065 1.103 6.601", "Sn 11.924 11.826 9.896", "Zn 10.477 11.895 2.764", "Zn 2.271 1.623 4.906", "Zn 10.928 8.002 5.921", "Zn 7.610 0.714 11.296", "Zn 2.873 5.777 7.214", "Zn 10.343 8.575 8.864", "Zn 1.500 9.094 7.644", "Zn 0.449 4.038 12.300", "Zn 8.636 7.672 1.274", "Zn 3.675 10.621 11.418", "O 10.878 0.534 8.623", "O 0.610 10.289 9.225", "O 10.342 4.458 8.896", "O 5.787 1.766 11.522", "O 9.753 11.946 6.560", "O 4.558 9.975 9.786", "O 5.348 10.588 0.099", "O 8.060 10.957 11.800", "O 0.403 0.065 6.333", "O 3.668 0.173 11.297", "O 0.641 12.113 11.550", "O 8.512 2.828 12.179", "O 1.100 0.702 9.104", "O 6.488 8.227 11.444", "O 4.748 10.857 5.067", "O 10.064 1.210 1.977", "O 12.397 0.104 1.770", "O 1.673 4.914 1.143", "O 10.620 7.255 1.577", "O 2.899 7.651 6.523", "O 9.018 7.057 8.938", "O 4.051 0.276 8.129", "O 7.810 6.824 6.195", "O 12.097 2.788 7.208", "O 9.702 9.035 7.094", "O 0.889 7.294 12.088", "O 9.945 10.351 1.466", "O 11.086 5.460 11.589", "O 8.242 5.898 0.337", "O 10.477 12.246 11.405", "O 6.886 4.967 10.487", "O 5.672 11.641 2.705", "O 6.406 3.400 1.620", "O 7.469 10.180 8.727", "O 11.037 6.217 6.875", "O 4.215 1.823 4.892", "O 1.683 2.254 0.471", "O 3.030 2.483 9.813", "O 2.208 8.122 9.194", "O 10.523 1.702 4.734", "O 10.249 10.396 9.694", "O 11.780 7.612 9.908", "O 4.329 4.283 11.870", "O 4.636 4.786 6.880", "O 9.348 2.233 7.133", "O 3.827 8.946 2.019", "O 2.154 12.221 4.049", "O 2.165 9.627 12.000", "O 7.544 4.540 7.841", "O 11.409 10.712 4.056", "O 11.830 9.516 11.900", "O 2.422 2.054 6.886", "O 6.634 2.891 6.026", "O 3.799 5.958 9.219", "O 6.805 0.088 6.801", "O 9.413 8.251 11.690", "O 0.293 8.932 6.118", "O 7.261 8.898 2.022", "O 9.199 4.026 2.548", "O 4.077 1.757 1.928", "O 8.448 1.208 9.541", "O 3.619 4.265 3.078", "O 11.783 7.201 4.179", "O 0.748 9.128 2.052", "O 7.362 9.778 5.589", "O 6.290 7.189 8.804", "O 2.418 10.662 6.840", "O 8.470 11.508 3.640", "O 7.269 1.730 3.747", "O 9.592 8.604 4.285", "O 11.480 3.274 1.038", "O 5.538 2.672 8.652", "O 5.189 9.183 7.335", "O 2.508 9.380 4.412", "O 11.821 2.327 10.776", "O 1.665 5.415 5.310", "O 2.839 11.662 1.399", "O 6.181 12.243 9.759", "O 1.152 2.508 3.495", "O 3.574 7.251 12.295", "O 5.280 7.709 4.619", "O 6.045 4.825 3.999", "O 1.112 5.008 7.946", "O 5.634 6.487 1.744", "O 2.324 6.810 2.995", "O 8.374 6.637 3.169", "O 11.791 4.452 4.035", "O 9.166 4.664 5.487", "O 7.225 0.442 0.856", "O 1.216 4.575 10.569"], "greatest_shear_stress_from_being_held_cubic_GPa": 1.9}, "network_in_r²SCAN": {"percent_of_atoms_by_their_number_of_bonds": {"In": {"4": 2, "5": 35, "6": 58, "7": 5}, "Sn": {"5": 20, "6": 80}, "Zn": {"4": 30, "5": 60, "6": 10}, "O": {"2": 1, "3": 29, "4": 70}}, "bonds'_quartiles_Å": {"In–O": [2.123, 2.178, 2.237], "Sn–O": [2.022, 2.064, 2.119], "Zn–O": [1.986, 2.022, 2.18]}, "percent_of_linked_polyhedra_that_share": {"a corner": 69, "an edge": 30, "a face": 1}, "radius_of_a_cell's_widest_void_to_the_nuclei_Å": 2.3, "Bragg_strength": 0.23, "percent_of_crystal-like_atoms": 7, "mean_Bader_charges_e": {"In": 1.94, "Sn": 2.53, "Zn": 1.33, "O": -1.29}}, "edge_states_in_HSE06": {"highest_filled": {"atoms_that_it_is_spread_over": 9, "percent_on": {"In": 3, "Sn": 0, "Zn": 12, "O": 85}}, "lowest_empty": {"atoms_that_it_is_spread_over": 134, "percent_on": {"In": 35, "Sn": 8, "Zn": 6, "O": 52}}}, "warnings_on_these_values": ["permittivities: soft_polar_mode", "DD-PBE0's ε∞: coarse_field_mesh"], "values": {"gap, in eV": {"r²SCAN": 0.91, "TASK": 1.75, "HSE06": 1.93, "HISS": 2.84, "DD-PBE0": 2.6, "DD-RSH-CAM": 3.39}, "valence edge against a reference at the O atoms, in eV": {"r²SCAN": -10.21, "TASK": -10.71, "HSE06": -11.0, "HISS": -12.0, "DD-PBE0": -11.39, "DD-RSH-CAM": -12.2}, "conduction edge against a reference at the O atoms, in eV": {"r²SCAN": -9.3, "TASK": -8.96, "HSE06": -9.07, "HISS": -9.16, "DD-PBE0": -8.79, "DD-RSH-CAM": -8.81}, "electron's effective mass, in m₀": {"r²SCAN": 0.19, "TASK": 0.238, "HSE06": 0.213}, "optical permittivity ε∞": {"r²SCAN": 4.59, "DD-PBE0": 4.13}, "ions' part of the static permittivity": {"r²SCAN": 14.7}, "density, in g/cm³": {"r²SCAN": 6.84}, "mean In–O bond, in Å": {"r²SCAN": 2.196}, "mean Sn–O bond, in Å": {"r²SCAN": 2.08}, "mean Zn–O bond, in Å": {"r²SCAN": 2.077}, "mean number of bonds of In": {"r²SCAN": 5.65}, "mean number of bonds of Sn": {"r²SCAN": 5.8}, "mean number of bonds of Zn": {"r²SCAN": 4.8}, "mean number of bonds of O": {"r²SCAN": 3.69}}, "ageing_in_r²SCAN": {"trials": 580, "distinct_lower_forms_found,_summed_over_their_rounds": 5, "lower_forms_taken": 1, "each_cell's_fall_in_energy_eV": [0.09], "like_trials_afterwards_at_random_sites": 24, "falls_of_over_0.04_eV_in_those": []}, "note_on_the_runs": "A run of the ageing, or of its test, holds up to about 50 relaxations, of which only the longest gives the steps and atoms below. A figure in a warning there is one run's.", "run_times": ["anneals by molecular dynamics, and relaxations with a learned potential, and not DFT, 3 runs (150 atoms): 93 to 814 s each on one shared H100.", "r²SCAN relaxation of the atoms and the volume, in our DFT code, 2 runs (150 atoms): 40 to 56 s each on 16 vCPUs (Intel Xeon).", "rough r²SCAN relaxations that age the cell, in our DFT code, 194 runs (149 to 151 atoms): 133 to 1,963 s each on 8 vCPUs (AMD EPYC, Intel Xeon).", "r²SCAN relaxations of the ageing's lower forms, in our DFT code (150 atoms): 104 s on 16 vCPUs (AMD EPYC).", "permittivities by perturbation theory, in r²SCAN and then DD-PBE0, in our DFT code (150 atoms): 76 s on one H100.", "single points in r²SCAN, TASK, HSE06, HISS, DD-PBE0, DD-RSH-CAM, with the search for lower states, in our DFT code (150 atoms): 171 s on one H100.", "effective masses by perturbation theory, in r²SCAN, TASK and HSE06, in our DFT code (150 atoms): 29 s on one H100.", "r²SCAN relaxations that test the cell's ageing, in our DFT code (151 atoms): 4,774 s on 16 vCPUs (Intel Xeon)."]}